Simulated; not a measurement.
{"formula": "YP3O9", "space_group": "Cc", "property": "piezoelectric response", "method": {"name": "r²SCAN, from the Berry phases and stresses of strained cells, the Born charges and the vibrations at Γ, at 0 K", "program": "dft", "known_error": "In our tests of r²SCAN on three crystals like wurtzite, d₃₃ was 2 to 20% from the measured one, and a soft crystal's coefficients, or those whose electrons' and atoms' parts largely cancel, can be much further off."}, "notes": ["The coefficients are the independent ones of one domain, in Voigt's notation, with x along a and y in the plane of a and b. e is for a held strain, and d for a free crystal. Both change sign in the inverted crystal.", "The remaining notes are on the crystal's structure and ground state.", "A real form can lie above another if it is made at high pressure or temperature. DFT can also misrank two forms, as r²SCAN puts rutile above anatase, and hcp Co above bcc.", "The gap in r²SCAN is typically 20 to 30% too narrow, by our tests."], "structure": {"cell": {"a": 14.229, "b": 6.743, "c": 10.078, "beta": 127.59}, "sites": [["Y", "4a", 0, 0.2332, 0], ["P", "4a", 0.152, 0.4114, 0.8349], ["P", "4a", 0.2573, 0.0822, 0.7735], ["P", "4a", 0.3469, 0.3949, 0.6623], ["O", "4a", 0.068, 0.3181, 0.8579], ["O", "4a", 0.1026, 0.4898, 0.1725], ["O", "4a", 0.1363, 0.013, 0.6322], ["O", "4a", 0.2288, 0.4285, 0.4777], ["O", "4a", 0.2505, 0.2529, 0.8774], ["O", "4a", 0.3175, 0.1855, 0.7002], ["O", "4a", 0.3438, 0.0665, 0.3966], ["O", "4a", 0.3603, 0.4527, 0.2798], ["O", "4a", 0.4487, 0.3689, 0.6582]], "relaxed_in": "r²SCAN", "starting_structure": "a calculated one from the Materials Project"}, "values": {"largest_longitudinal_e_C_per_m2": 0.16, "largest_longitudinal_d_pC_per_N": 3.5, "largest_shear_d_pC_per_N": 4.8, "size_of_hydrostatic_d_pC_per_N": 4.2, "largest_longitudinal_g_mV_m_per_N": 71.3, "largest_thickness_coupling_k2_percent": 1.1, "largest_shear_thickness_coupling_k2_percent": 1.2, "largest_clamped_film_e31f_C_per_m2": 0.23, "largest_harvesting_figure_GPa": 1.1, "e_C_per_m2": {"e11": -0.11, "e12": -0.19, "e13": -0.12, "e15": -0.02, "e24": 0.16, "e26": 0.09, "e31": 0.01, "e32": 0.07, "e33": -0.06, "e35": -0.07}, "d_pC_per_N": {"d11": -0.7, "d12": -2.2, "d13": -1.3, "d15": -1.5, "d24": 4.7, "d26": 1.1, "d31": -0.6, "d32": 1.8, "d33": -1.9, "d35": -3.2}, "elastic_constants_GPa": {"C11": 99.8, "C12": 20.3, "C13": 13.3, "C22": 66.6, "C23": 23.8, "C33": 51.9, "C44": 31.1, "C55": 25.6, "C66": 35.5, "C15": -17.7, "C25": -2.4, "C35": -3.0, "C46": 9.7}}, "ground_state": {"method": "r²SCAN", "program": "dft", "energy_above_hull_meV_per_atom": 12, "magnetic_order": "none"}, "notes_on_the_results": {"notes": ["The longitudinal e is largest in size along (x, y, z) = (0.65, 0.00, 0.76), at −0.16 C/m². Of that, +0.13 comes from the electrons with the atoms held, and −0.29 from the atoms' shifts.", "A plate's most nearly longitudinal thickness vibration has a coupling k² of up to 1.1%, with the plate's normal along (x, y, z) = (0.59, 0.00, 0.80). Along it, the static permittivity with the cell held is 5.5, and the stiffness against stretching is 48 GPa. A shear thickness vibration's k² is up to 1.2%, with the normal along b. Its motion is along (x, y, z) = (0.77, 0.00, 0.63), with an e of 0.17 C/m² in size and a stiffness at zero field of 43.2 GPa. The static permittivity along that normal is 5.7.", "In a film that its substrate holds in the plane, the transverse coefficient e₃₁,f, which is the charge on its faces for a stretch in the plane, is up to 0.23 C/m² in size, with the film's normal along (x, y, z) = (0.73, 0.62, 0.28). With that normal, e₃₁,f is −0.23 C/m² for a stretch along (x, y, z) = (−0.35, 0.69, −0.63), against −0.03 for one across that. Of the −0.23, +0.09 comes from the electrons with the atoms held, and −0.32 from the atoms' shifts. The harvesting figure e₃₁,f²/ε is up to 1.1 GPa, with the normal along (x, y, z) = (0.72, 0.63, 0.29), where the film's relative permittivity is 5.6.", "In size, the largest longitudinal d is 3.5 pC/N, along (x, y, z) = (0.54, 0.00, 0.84). The largest voltage coefficient g of a plate with electrodes on its faces, which is d over the free crystal's permittivity, both along its normal, is 71.3 mV m/N, along (x, y, z) = (0.54, 0.00, 0.84). The largest shear coefficient of any cut is 4.8 pC/N in size, with the field along b, and the shear in a plane that contains the field. The hydrostatic coefficient, which is the polarisation that an equal pressure on all sides gives, is 4.2 pC/N in size.", "The remaining notes are on the crystal's structure and ground state.", "The crystal lies 12 meV per atom above another structure of this formula, a measured one (COD 1533452) in space group P2_1/m."]}, "run_times": {"this_property": ["r²SCAN DFPT Γ-point phonons, permittivity and Born charges with their ground state (26 atoms, 30 k-points, further k-points of its own for the field's response): 83 s on 16 vCPUs (AMD EPYC).", "r²SCAN single point with Berry-phase polarisation, 9 runs (26 atoms, 4×4×4 k-mesh): 7 to 19 s each on 16 vCPUs (AMD EPYC), summing to 1.9 min.", "Together these used 52 vCPU-minutes."]}}